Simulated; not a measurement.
{"formula": "Bi4Ge3O12", "space_group": "I-43d", "property": "Seebeck coefficient against doping and temperature", "of": {"carriers": "electrons"}, "method": {"name": "Boltzmann equation at a constant relaxation time, on HSE06's bands with spin–orbit coupling, as our own script fitted them to its levels and r²SCAN's", "program": "The DFT code and BoltzTraP2 26.3.1"}, "notes": ["BoltzTraP2 interpolated the bands from 38 k-points that symmetry leaves distinct, and misses further points near the edges by about 3 meV.", "Each mass is that of one parabolic band with as many electrons and the same conductivity or Seebeck coefficient.", "While one sign of carrier conducts, the coefficient depends on how the relaxation time changes with energy, and not on its length. The second set of values has scattering in proportion to the density of states, which in doped crystals missed measurements by more, nearly always falling short, and sometimes had the wrong sign.", "The highest power factor is sought among the dopings of 10¹⁷ to 10²¹ per cm³ that give the coefficient the carriers' own sign, and leave the Fermi level within 0.5 eV of the gap.", "Doping only moves the Fermi level in the static crystal's bands, which is crude at 10²¹ per cm³. Phonon drag and polarons are left out, and whether the crystal can be so doped or so heated isn't calculated.", "The remaining notes are on the crystal's structure and ground state.", "With spin–orbit coupling a gap in r²SCAN is usually too narrow, so it needn't be nearer the real one than the gap without."], "caution": "Some of these results are doubtful; see the notes after them.", "structure": {"cell": {"a": 10.543}, "sites": [["Bi", "16c", 0.0865, 0.0865, 0.0865], ["Ge", "12a", 0.375, 0, 0.25], ["O", "48e", 0.0383, 0.1237, 0.6804]], "relaxed_in": "r²SCAN", "starting_structure": "a measured one from the Crystallography Open Database"}, "values": {"net_doping_per_cm3": [1e+18, 1e+19, 1e+20, 1e+21], "seebeck_coefficient_microvolt_per_K": {"300 K": [-679, -480, -281, -80], "600 K": [-727, -529, -330, -131], "900 K": [-759, -561, -362, -164]}, "seebeck_coefficient_with_scattering_by_density_of_states_microvolt_per_K": {"300 K": [-669, -470, -271, -59], "600 K": [-711, -512, -313, -111], "900 K": [-747, -548, -350, -153]}, "conductivity_over_relaxation_time_1e18_per_ohm_m_s": {"300 K": [0.011, 0.11, 1.0, 8.4], "600 K": [0.0074, 0.074, 0.73, 6.0], "900 K": [0.0055, 0.055, 0.54, 4.6]}, "fermi_level_above_the_conduction_band_bottom_eV": {"300 K": [-0.16, -0.1, -0.04, 0.05], "600 K": [-0.36, -0.24, -0.12, 0.02], "900 K": [-0.57, -0.39, -0.21, -0.02]}, "conductivity_mass_in_electron_masses": {"300 K": [2.6, 2.7, 2.7, 3.4], "600 K": [3.8, 3.8, 3.9, 4.7], "900 K": [5.1, 5.2, 5.2, 6.1]}, "seebeck_mass_in_electron_masses": {"300 K": [4.2, 4.2, 4.1, 2.8], "600 K": [3.1, 3.1, 3.0, 2.5], "900 K": [2.6, 2.6, 2.6, 2.3]}, "highest_power_factor_over_relaxation_time_1e10_W_per_m_K2_s": {"300 K": 10, "600 K": 12, "900 K": 13}, "doping_at_that_power_factor_per_cm3": {"300 K": 3e+20, "600 K": 5e+20, "900 K": 7e+20}, "seebeck_coefficient_at_that_power_factor_microvolt_per_K": {"300 K": -187, "600 K": -194, "900 K": -194}, "gap_of_these_bands_eV": 4.47}, "ground_state": {"method": "r²SCAN", "program": "dft", "energy_above_hull_meV_per_atom": 0, "magnetic_order": "none"}, "notes_on_the_results": {"notes": ["The bands are r²SCAN's, corrected by a fit to HSE06's own levels at 33 k-points. Near the edges the fit misses a point that is left out of it by about 1 meV, on average.", "The bands have a gap of 4.47 eV, against a gap of 3.72 eV in r²SCAN with spin–orbit coupling.", "Within 0.3 eV of their bottom, the conduction bands have minima at a point near k = (0.79, 0.19, 0.19) (one valley, in one spin–orbit branch), at a point near k = (0.67, 0, 0) (one valley, in one spin–orbit branch, 0.01 eV higher), at a point near k = (0.67, 0.08, 0) (one valley, 0.12 eV higher) and at a point near k = (0.79, 0.13, 0.12) (8 valleys, 0.20 eV higher). Here k is in the reciprocal axes of the conventional cell. Valleys with a barrier of under 15 meV between them count as one. Where the coupling parts the spins, a valley that is named for a point may lie beside it.", "The remaining notes are on the crystal's structure and ground state.", "The ground state's band edges weren't searched for again with spin–orbit coupling, so its gap with that may be too wide.", "Without spin–orbit coupling, a wide gap in r²SCAN of an oxide of Bi is typically within about 10% of the measured edge of absorption."], "on_the_method": {"known_error": "In our only tests with gaps over 1 eV in r²SCAN, on three oxides and TiCoSb, whose gaps reach 2.2 eV, it fell short of all 14 measured coefficients, typically by a third."}}, "run_times": {"this_property": ["r²SCAN+SOC single point with band energies, 7 runs (38 atoms, 3×3×3 k-mesh): from 32 s (bands at 3 k-points) to 1.7 min (bands at 24 k-points) on 16 vCPUs (AMD EPYC), summing to 7.2 min.", "Gaussian-process model of a hybrid's correction to the bands, 3 runs: 1 to 2 s each on 4 vCPUs (AMD EPYC), summing to 5 s.", "HSE06+SOC single point with band energies, 5 runs (38 atoms, 2×2×2 k-mesh, bands at 6 k-points, light settings): 7.8 to 9.2 min each on 32 vCPUs (AMD EPYC), summing to 42 min.", "BoltzTraP2, band interpolation and Boltzmann transport (38 atoms, 52 bands, 38 irreducible k-points): 7 s on 4 vCPUs (AMD EPYC).", "BoltzTraP2, band interpolation and search for valleys (38 atoms, 52 bands, 38 irreducible k-points): 2 s on 4 vCPUs (AMD EPYC).", "Together these used 24 vCPU-hours."]}}